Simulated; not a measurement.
{"formula": "MgRh6P4", "space_group": "P-6m2", "property": "electric field gradients and quadrupole couplings", "method": {"name": "r²SCAN", "program": "dft", "known_error": "In our tests on 74 crystals, 83 quadrupole couplings of various elements lay typically 10% from the measured ones, and within 25% four times in five, though small ones can be far off."}, "notes": ["The gradients are for atoms at rest. Vzz is the tensor's principal value of largest size. A coupling is the size of eQVzz/h, for the isotope's tabulated quadrupole moment Q (Stone, IAEA, INDC(NDS)-0833, 2021). A site's number counts its element's sites in the structure's order."], "caution": "Some of these results are doubtful; see the notes after them.", "structure": {"cell": {"a": 7.026, "c": 3.532}, "sites": [["Mg", "1a", 0, 0, 0], ["Rh", "3j", 0.5339, 0.4661, 0], ["Rh", "3k", 0.1923, 0.8077, 0.5], ["P", "1c", "1/3", "2/3", 0], ["P", "3k", 0.8135, 0.1865, 0.5]], "relaxed_in": "r²SCAN", "starting_structure": "a measured one from the Crystallography Open Database"}, "values": {"sites": {"Mg": {"Vzz_1e21_V_per_m2": -0.01}, "Rh1": {"Vzz_1e21_V_per_m2": -1.29, "asymmetry": 0.26}, "Rh2": {"Vzz_1e21_V_per_m2": -4.51, "asymmetry": 0.47}, "P1": {"Vzz_1e21_V_per_m2": -0.91, "asymmetry": 0.0}, "P2": {"Vzz_1e21_V_per_m2": -3.52, "asymmetry": 0.68}}}, "ground_state": {"method": "r²SCAN", "program": "dft", "energy_above_hull_meV_per_atom": 32, "magnetic_order": "none"}, "notes_on_the_results": {"notes": ["At Mg, a coarser mesh of k-points changes the gradient by 92%.", "At Rh1, Rh2, P1 and P2, a coarser mesh of k-points may change the gradient by up to a quarter, or by 0.04 × 10²¹ V/m² where it is small.", "At Mg the asymmetry comes out as 0.00, with Vzz along c, and 25Mg's coupling and highest NQR line as 0.031 and 0.009 MHz. Only Vzz is given as a value, and it shows only that the gradient is near zero, since in a metal so small a one may be mostly the k-mesh's noise."]}, "run_times": {"this_property": ["r²SCAN single point with electric field gradients, 2 runs (11 atoms): 20 s (686 k-points) and 36 s (1,458 k-points) on 4 vCPUs (AMD EPYC)."]}}